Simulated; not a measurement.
{"formula": "ZrTi2Al3", "space_group": "Cmmm", "property": "electric field gradients and quadrupole couplings", "method": {"name": "r²SCAN", "program": "dft", "known_error": "In our tests on 74 crystals, none a known magnet or with a U, 83 quadrupole couplings lay typically 10% from the measured ones, but small ones can be far off, and in four salts with nearly degenerate d orbitals Fe's Mössbauer splittings were mostly 1.6 to 3 times too large."}, "notes": ["The gradients are for atoms at rest. Vzz is the tensor's principal value of largest size. A coupling is the size of eQVzz/h, for the isotope's tabulated quadrupole moment Q (Stone, IAEA, INDC(NDS)-0833, 2021). A site's number counts its element's sites in the structure's order.", "The gradients are those of the magnetic state, whose order, uneven filling of the orbitals or slight distortion can give a site a gradient or an asymmetry that the structure's symmetry forbids. Where it makes a site's atoms differ, the largest is given. An NQR line leaves out the hyperfine field of that order, which would split it.", "The remaining notes are on the crystal's structure and ground state.", "r²SCAN can give a metal moments that are too large, or that the real one lacks, and can choose the wrong order."], "caution": "Some of these results are doubtful; see the notes after them.", "structure": {"cell": {"a": 4.066, "b": 12.191, "c": 4.17}, "sites": [["Zr", "2a", 0, 0, 0], ["Ti", "4i", 0, 0.3266, 0], ["Al", "2c", 0.5, 0, 0.5], ["Al", "4j", 0, 0.1692, 0.5]], "relaxed_in": "r²SCAN", "starting_structure": "a calculated one from the Alexandria database"}, "values": {"sites": {"Zr": {"Vzz_1e21_V_per_m2": 2.98, "asymmetry": 0.18, "isotope": "91Zr", "quadrupole_coupling_size_MHz": 12.7, "highest_NQR_line_MHz": 3.78}, "Ti": {"Vzz_1e21_V_per_m2": 1.78, "asymmetry": 0.15, "isotope": "49Ti", "quadrupole_coupling_size_MHz": 10.6, "highest_NQR_line_MHz": 2.27}, "Al1": {"Vzz_1e21_V_per_m2": -2.55, "asymmetry": 0.42, "Vzz_axis": "along c", "isotope": "27Al", "quadrupole_coupling_size_MHz": 9.05, "highest_NQR_line_MHz": 2.63}, "Al2": {"Vzz_1e21_V_per_m2": -2.54, "asymmetry": 0.24, "Vzz_axis": "along c", "isotope": "27Al", "quadrupole_coupling_size_MHz": 9.02, "highest_NQR_line_MHz": 2.68}}}, "ground_state": {"method": "r²SCAN", "program": "dft", "energy_above_hull_meV_per_atom": 21, "magnetic_order": "antiferromagnetic"}, "notes_on_the_results": {"notes": ["By Löwdin's projections, Al1's p orbital along the axis of Vzz holds 0.95 electrons, and the two across it 0.73 each on average; Al2's p orbital along the axis of Vzz holds 0.98 electrons, and the two across it 0.76 each on average. These counts move charge from anions to cations, so they compare only between sites with like neighbours, and to about 0.03 electron. In our tests such counts followed large changes of a gradient, but not always those of about 10%.", "At Zr and Ti, a coarser mesh of k-points may change the gradient by up to a quarter, or by 0.04 × 10²¹ V/m² where it is small."]}, "run_times": {"this_property": ["r²SCAN single point with electric field gradients, 2 runs (12 atoms, spin-polarised): 19 s (432 k-points) and 44 s (960 k-points) on 16 vCPUs (AMD EPYC).", "r²SCAN single point (12 atoms, 480 k-points, spin-polarised): 19 s on 16 vCPUs (AMD EPYC).", "Together these used 22 vCPU-minutes."]}}